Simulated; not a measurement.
{"formula": "ScAl8", "space_group": "I4/mmm", "property": "optical response and colour of a metal", "method": {"name": "r²SCAN", "program": "dft", "known_error": "In our tests on 21 metals, its reflectance near 633 nm missed the measured one by 4 percentage points in the median, but by 19 to 28 in copper, TiN and AuAl₂, and in an earlier test by 38 in VN."}, "notes": ["The spectrum is that of independent particles, without local fields or spin–orbit coupling. The free electrons' damping isn't calculated, but taken as 0.1 eV. The transitions between bands are smeared by 0.1 eV, and their lifetimes, which would smooth peaks and dips, are left out.", "A reflectance is a flat surface's at normal incidence, and the colour is that of its mirror reflection in daylight. They and ε are means over polarisations. The film is free-standing and has that mean ε, and the sunlight is AM1.5G. The sphere is far smaller than the wavelength, and a value for a range is a mean over photon energy.", "The lowest plasmon is taken as the first energy at which ε₁ rises through zero with an ε₂ under 2, or under 5 if that zero is sharp. The strongest peak of energy loss can lie far higher. Over 8 eV ε₁ often grazes zero, so the plasmon can be many eV wide, and another zero could have counted. Its energy hasn't been tested against measurement."], "values": {"unscreened_plasma_energy_of_free_electrons_eV": 6.39, "least_unscreened_plasma_energy_over_polarisations_eV": 5.92, "polarisation_of_plasmon_and_onset": "across c", "lowest_plasmon_eV": 15.67, "interband_onset_eV": null, "reflectance_percent": {"450 nm": 78, "550 nm": 79, "633 nm": 79, "650 nm": 79}, "permittivity_at_633_nm": {"ε1": -32, "ε2": 36}, "interband_ε2": {"0.5 eV": 201, "0.75 eV": 129, "1 eV": 91, "1.25 eV": 66, "1.5 eV": 50, "2 eV": 34, "3 eV": 15, "5 eV": 3.9}, "plasmonic_quality_−ε1/ε2_at_633_nm": 0.9, "colour_CIELAB": {"L*": 91, "a*": -1, "b*": 1, "C*": 1}, "sunlight_absorbed_by_an_opaque_piece_percent": 19, "daylight_through_a_10_nm_film_percent": 10, "width_of_hyperbolic_range_eV": 0.0, "absorption_of_a_small_sphere_in_water_um2_per_um3": {"400 to 700 nm": 6.2, "700 to 1350 nm": 1.7}, "mean_interband_ε2_from_800_to_2500_nm": 99}, "structure": {"cell": {"a": 8.638, "c": 4.037}, "sites": [["Sc", "2a", 0, 0, 0], ["Al", "8h", 0.3293, 0.3293, 0], ["Al", "8i", 0.3375, 0, 0]], "relaxed_in": "r²SCAN", "starting_structure": "a calculated one from the Alexandria database"}, "ground_state": {"method": "r²SCAN", "program": "dft", "energy_above_hull_meV_per_atom": 100, "magnetic_order": "none"}, "notes_on_the_results": {"notes": ["The free electrons' plasma energy is 6.39 eV (6.6 across c and 5.9 along c). The plasmon is given for light polarised across c, where the crystal conducts best. With the transitions between bands, the lowest plasmon lies at 15.67 eV, where that polarisation's ε₁ rises through zero and ε₂, with the free electrons' part, is 0.06.", "For light polarised across c, the ε₂ of the transitions between bands is already over 1 at 0.3 eV, the lowest energy that is looked at, so no onset is given. A clear window, in which it stays under 1 just above the plasmon, is looked for only where the plasmon lies under 5 eV.", "At 633 nm, depending on the polarisation, it reflects 81% across c and 75% along c, a contrast of 6 points.", "The absorption of a small sphere of it in water has no strong, clear peak between 0.5 and 5 eV, but rises to 45 μm² per μm³ by 5 eV. The sphere's plasmon needs ε₁ near −3.5 and a small ε₂."]}, "run_times": {"this_property": ["r²SCAN single point with independent-particle optics (9 atoms, 375 k-points, 71 bands, k·p interpolation between the k-points): 38 s on 4 vCPUs (AMD EPYC)."]}}